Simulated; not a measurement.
{"property": "core-level binding energies and their shifts (XPS)", "surface": "bare Al(111)", "species": "The face's own top atoms, with nothing added.", "structure_from": "r²SCAN+rVV10 in our DFT code relaxed it.", "series": ["Core levels of the close-packed faces of bare metals, changing the metal"], "slab": "The slab was cut from the bulk crystal, with 4 atomic layers. The lowest 2 are held at the bulk's places. Here its cell has 64 Al in all, on 1.10 nm².", "definition": "A binding energy is the energy that takes one electron out of that atom's core shell, with the other electrons relaxed and the nuclei held, as in the main line of an X-ray photoelectron spectrum (XPS). It counts from the Fermi level. For a shift from a gas, the clean face's work function is added. A shift is this line less the other, so that a positive one is a higher binding energy. Its initial-state part is the change in the depth of the shell's Kohn–Sham level without a hole, and its final-state part is the rest, which is negative where the hole is better screened. Satellites, multiplets and vibrations are left out.", "method": "Plane-wave PAW DFT in VASP 6.6.1, in r²SCAN, RPBE and PBEsol, all on that one structure, with a cutoff of 450 eV, real-space projectors, Gaussian smearing of 0.15 eV, a Γ-centred 3×3 mesh, and the Coulomb kernel cut off across the vacuum. The PAW file is Al_GW. Each energy is the difference of two self-consistent total energies, with and without the hole (ΔSCF). The hole is spherical and has no spin, and the rest of the core is frozen. The runs have no spin. The electron goes to the Fermi level. Our own classical correction, for a charge and its mirror image with the calculated dipole, takes out the repulsion of the hole's periodic images. Charges are Bader's, from critic2, and count the hole's own. They're only a rough guide to a shift, since a hole makes its atom's basin swell, and the border between two atoms of one element moves easily. A bond here is a distance within about 0.4 Å of the sum of two covalent radii.", "scale": "The calculation gives only differences, so each functional is made to match one measured line of each element, which no shift depends on: Al 2p3/2 at 72.7 eV from the Fermi level in aluminium (as given by Preobrajenski et al., 2021).", "known_errors": "Our lab check was on faces of metals, clean and with atoms or small molecules. r²SCAN missed 19 measured shifts of the substrate's own top atoms by 0.07 eV on average, or 20% of their mean size (RPBE by 0.06 eV and PBEsol by 0.06 eV), and by 0.1 at most, and had the right sign in 15 of the 15 of 0.2 eV or more. It missed 34 binding energies by 0.20 eV on average, or 0.05% (RPBE by 0.26 eV and PBEsol by 0.27 eV), and by 0.7 at most. In a change of those from one species or surface to another it missed by 0.29 eV, or 23% of the changes' mean size. That met our own marks. It had no case like this one, with such a species on this sort of substrate, so these values' errors may be larger. On the molecules by which we chose the PAW files, r²SCAN's shifts differed on average from those of all-electron PySCF, whose whole core relaxes, by 0.15 eV for Al (6%; 6 molecules; 0.09 eV in the final-state part alone). In tests on Al, Cu or Ru, a line moved by 0.02 eV on average and 0.07 at most with the holes twice as far apart, at the same coverage (6 holes, in PBEsol); by 0.01 eV on average and 0.02 at most with a finer k-mesh (6 holes, in PBEsol); by 0.04 eV on average and 0.14 at most with a cutoff of 600 eV and exact projectors (6 holes, in r²SCAN). At the top of a tall species the holes' distance moved one by 0.11 eV. No thicker slab of a metal was tested. A line also depends on its structure: bonds 0.02 Å shorter moved one molecule's Hf 4f by 0.22 eV.", "substrate": {"about": "Its own lines are of a hole in a supercell of 64 atoms of the bulk crystal, at the slab's calculated lattice. The scales' crystals have lattices of their own, so even a pure metal's line can differ a little from the one that sets its scale.", "binding_energy_eV": {"Al 2p3/2": {"r²SCAN": 72.65, "RPBE": 72.64, "PBEsol": 72.64}}, "clean_face's_work_function_eV": {"r²SCAN": 4.07, "RPBE": 3.97, "PBEsol": 4.1}}, "lines": [{"line": "Al 2p3/2", "atom": "Al1", "which_is": "Al bonded to 9 Al", "atoms_like_it_with_itself": 16, "bond_lengths_ang": {"Al": "2.82 to 2.83"}, "height_over_the_clean_face's_outermost_heavy_atom_ang": 0.0, "binding_energy_eV": {"r²SCAN": 72.58, "RPBE": 72.62, "PBEsol": 72.65}, "shifts": [{"from": "the substrate's own line", "eV": {"r²SCAN": -0.07, "RPBE": -0.03, "PBEsol": 0.01}, "initial-state_part_in_r²SCAN_eV": 0.05, "final-state_part_in_r²SCAN_eV": -0.12}], "in_r²SCAN": {"bader_charge_without_and_with_the_hole_e": [0.01, -1.36], "correction_for_the_hole's_images_already_included_eV": 0.0}}, {"line": "Al 2p3/2", "atom": "Al2", "which_is": "Al bonded to 12 Al", "atoms_like_it_with_itself": 16, "bond_lengths_ang": {"Al": "2.80 to 2.83"}, "height_over_the_clean_face's_outermost_heavy_atom_ang": -2.3, "binding_energy_eV": {"r²SCAN": 72.63, "RPBE": 72.63, "PBEsol": 72.63}, "shifts": [{"from": "the substrate's own line", "eV": {"r²SCAN": -0.02, "RPBE": -0.01, "PBEsol": -0.01}, "initial-state_part_in_r²SCAN_eV": -0.04, "final-state_part_in_r²SCAN_eV": 0.02}], "in_r²SCAN": {"bader_charge_without_and_with_the_hole_e": [-0.01, -1.67], "correction_for_the_hole's_images_already_included_eV": 0.0}}], "agreement_of_the_functionals": {"shifts_whose_sign_they_agree_on": 0, "shifts_whose_sign_they_disagree_on": 0, "other_shifts_within_0.1_eV_of_zero_in_one_or_more": 2, "their_mean_span": "0.04 eV, where the shifts are nearly zero"}, "structure": {"about": "In Å, with z along the outward normal. The atoms with lines are numbered, and the slab's nearest atoms follow.", "cell_ang": [[11.281, 0.0, 0.0], [-5.641, 9.77, 0.0], [0.0, 0.0, 17.0]], "atoms": ["Al1 0.00 0.00 0.00", "Al2 -1.41 0.81 -2.32", "Al -1.41 -0.81 -4.60", "Al 0.00 1.63 -4.60", "Al -2.82 1.63 -4.60", "Al -4.23 0.81 -2.32", "Al -2.82 -1.63 -2.32", "Al -2.82 3.26 -2.32", "Al 0.00 -1.63 -2.32", "Al 1.41 0.81 -2.32", "Al 0.00 3.26 -2.32", "Al -2.82 0.00 0.00", "Al -1.41 -2.44 0.00", "Al -1.41 2.44 0.00", "Al 1.41 -2.44 0.00", "Al 2.82 0.00 0.00", "Al 1.41 2.44 0.00"]}, "run_times": ["the ground state of a slab in VASP, in PBEsol and then RPBE and then r²SCAN (64 atoms): 800 s on 16 vCPUs (Intel Xeon).", "a core hole of a slab in VASP, in PBEsol and then RPBE and then r²SCAN, 2 runs (64 atoms): 262 to 279 s each on 16 vCPUs (AMD EPYC).", "the ground state of a crystal in VASP, in PBEsol and then RPBE and then r²SCAN (64 atoms): 284 s on 16 vCPUs (AMD EPYC).", "a core hole of a crystal in VASP, in PBEsol and then RPBE and then r²SCAN (64 atoms): 515 s on 16 vCPUs (AMD EPYC)."]}